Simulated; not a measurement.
{"formula": "Cu2MgO3", "space_group": "Pmmn", "property": "electric field gradients and quadrupole couplings", "method": {"name": "r²SCAN", "program": "dft", "known_error": "In our tests on 74 crystals, none a known magnet or with a U, 83 quadrupole couplings lay typically 10% from the measured ones, but small ones can be far off, and in four salts with nearly degenerate d orbitals Fe's Mössbauer splittings were mostly 1.6 to 3 times too large."}, "notes": ["The gradients are for atoms at rest. Vzz is the tensor's principal value of largest size. A coupling is the size of eQVzz/h, for the isotope's tabulated quadrupole moment Q (Stone, IAEA, INDC(NDS)-0833, 2021). A site's number counts its element's sites in the structure's order.", "The gradients are those of the magnetic state, whose order, uneven filling of the orbitals or slight distortion can give a site a gradient or an asymmetry that the structure's symmetry forbids. Where it makes a site's atoms differ, the largest is given. An NQR line leaves out the hyperfine field of that order, which would split it.", "The remaining notes are on the crystal's structure and ground state.", "r²SCAN can choose the wrong magnetic order, or give one to a crystal that really has none."], "caution": "Some of these results are doubtful; see the notes after them.", "values": {"sites": {"Cu": {"Vzz_1e21_V_per_m2": -7.56, "asymmetry": 0.38, "Vzz_axis": "at 86° to its shortest bond (to O)", "isotope": "63Cu", "quadrupole_coupling_size_MHz": 40.2, "highest_NQR_line_MHz": 20.6}, "Mg": {"Vzz_1e21_V_per_m2": -1.57, "asymmetry": 0.4, "isotope": "25Mg", "quadrupole_coupling_size_MHz": 7.53, "highest_NQR_line_MHz": 2.19}, "O1": {"Vzz_1e21_V_per_m2": -6.54, "asymmetry": 0.49, "isotope": "17O", "quadrupole_coupling_size_MHz": 4.05, "highest_NQR_line_MHz": 1.16}, "O2": {"Vzz_1e21_V_per_m2": 6.38, "asymmetry": 0.96, "isotope": "17O", "quadrupole_coupling_size_MHz": 3.95, "highest_NQR_line_MHz": 1.05}}}, "structure": {"origin_choice": 2, "cell": {"a": 4.001, "b": 9.381, "c": 3.184}, "sites": [["Cu", "4e", 0.25, 0.5867, 0.1652], ["Mg", "2a", 0.25, 0.25, 0.3809], ["O", "2b", 0.25, 0.75, 0.5238], ["O", "4e", 0.25, 0.0969, 0.8892]], "relaxed_in": "r²SCAN", "starting_structure": "a measured one from the Crystallography Open Database"}, "ground_state": {"method": "r²SCAN", "program": "dft", "energy_above_hull_meV_per_atom": 35, "magnetic_order": "antiferromagnetic"}, "notes_on_the_results": {"notes": ["By Löwdin's projections, Cu's d orbitals hold 9.35 electrons, and dxy + dx²−y² − (dxz + dyz)/2 − dz² is −0.52, with z along the axis of Vzz. These counts move charge from anions to cations, so they compare only between sites with like neighbours, and to about 0.03 electron. A positive imbalance makes Vzz more positive, but uneven p orbitals, which aren't counted, often outweigh it.", "Where the asymmetry is near 1, Vzz's sign and axis say little.", "The remaining notes are on the crystal's structure and ground state.", "Without a U, the gap in r²SCAN of a compound with moments on an open d shell can be several times too narrow."]}, "run_times": {"this_property": ["r²SCAN single point with electric field gradients (24 atoms, 168 k-points, spin-polarised): 19 s on 16 vCPUs (AMD EPYC).", "r²SCAN single point (24 atoms, 168 k-points, spin-polarised): 35 s on 16 vCPUs (Intel Xeon).", "Together these used 14 vCPU-minutes."]}}